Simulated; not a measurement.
{"step": "Al(CH3CH(CH2)CH3)3* + RuCl4* → Al(CH3CH(CH2)CH3)3Cl* + RuCl3*", "abbreviations": {"CH3CH(CH2)CH3": "isobutyl, C4H9"}, "face": "RuAl(100)", "about": "Part of a network of reactions for the thermal atomic layer deposition of RuAl on itself. The slab was cut from the crystal at rev-vdW-DF2's lattice (a = 2.993 Å), and is 8.8 Å thick, with its lowest 57% of atoms held and Al outermost. In rev-vdW-DF2 it had the lowest surface energy of 8 endings of 5 low-index faces that aren't polar, each in its smallest cell, at chemical potentials midway between those of the film's equilibria with its two neighbouring solids. In rev-vdW-DF2's tests of this slab with Cl, CO and an adatom, a finer k-mesh than the energies' moved an energy of adsorption by up to 0.02 eV (0.9%), a wider cell (where the site was the same) by 0.02 eV (0.9%), and more held layers by 0.02 eV (1.2%), where the percentages are of those energies' mean size.", "method": "Plane-wave PAW DFT in our DFT code. rev-vdW-DF2 made the structures and vibrations, from starts that learned potentials proposed, and r²SCAN+rVV10, optB88-vdW and RPBE are single points on those structures. optB88-vdW is close kin to rev-vdW-DF2, so their agreement shows little, and RPBE has no dispersion, so it binds large fragments too weakly. A star marks what is adsorbed. Each fragment is alone in its cell on a clean face, where a film that grows is crowded and rough. Energies are electronic, with no zero-point energy unless they say so. The slab is Al72Ru54, with its lowest 72 atoms held, in a cell of 1.61 nm² by 30 Å, with a dipole correction. Its k-mesh is 2×2 shifted for structures and 3×3 for energies, which are extrapolated from a Gaussian smearing of 0.2 eV. Each energy had a search for lower electronic states. rev-vdW-DF2's also tested for a magnet, and the other methods have spin only where it found one. Wavenumbers are with the slab held still, so by the reduced mass the stretch of a bond to one of its atoms is too low, by up to about half where that atom is much the lighter. Reactants and products are each at their lowest found, and apart, from runs that aren't among those timed here. For a metal complex that any cycle doses, a whole silane, H2, O2, O3 and N2O, that is only among the forms in which it lands from the gas. Atoms count as bonded within 1.22 times the sum of their covalent radii plus 0.1 Å, and hollows of different stacking aren't told apart.", "search": "The learned potential PET-MAD began 36 scans and 80 guesses with the bonds half made, and refined the lowest, which it also tried at 24 other places. Another learned potential climbed from 32 copies of the lowest tops. A second search began from a low pose of Al(CH3CH(CH2)CH3)3* that DFT had relaxed. DFT tried 4 of the lowest paths, and a lower one may exist. Moves between sites and conformers are taken to be faster than the step. One calculator jumped between all these structures, which is the likely cause of any warning on its trajectory's energy.", "known_errors": ["Against 15 barriers of small molecules on Ru, Rh, Ir and NiAl, derived from measurements (three are those of functionals that match molecular beams, one of them RPBE), the mean absolute error was 0.41 eV (46% of the mean size) in rev-vdW-DF2, 0.50 (55%) in r²SCAN+rVV10, 0.35 (39%) in optB88-vdW and 0.16 (18%) in RPBE. On average rev-vdW-DF2 put the 7 from the gas 0.56 eV (77%) too low, the 5 splittings on the surface 0.29 eV (31%) too low and the 3 recombinations 0.28 eV (22%) too high. In rev-vdW-DF2, 29 differences between them of over 0.2 eV (0.87 on average) were 58% off, and 86% had the right sign. So rev-vdW-DF2 missed our pass mark (0.2 eV and 25%, with differences under 50% off and 85% right in sign). RPBE met it. Trends between faces are barely tested. No measured case had a halogen, a precursor or a large ligand, or was on Mo or a silicide.", "In all 26 whole reactions that were checked against tabulated enthalpies (of metal halides, carbonyls and RuO₄), all four methods put the way from the gaseous precursor to the film too far uphill, by a mean 1.6 to 1.9 eV a molecule (47% to 57% of the mean size). Their spread doesn't show this error, and how it's shared among the steps is unknown.", "A random 162 steps were searched again on PET-MAD alone, about three times as hard and from another seed. In rev-vdW-DF2 its top was over 0.1 eV lower (about 14% of a typical barrier) in 24, and that much higher in 11. Only 10 of the lower ones were converged saddles that lead to the products, and those were at most 0.5 eV lower.", "As a test of the program alone, VASP made r²SCAN+rVV10 single points on the same structures for 1099 steps of smaller fragments without spin. Its barriers differed from our DFT code's by a mean 0.004 eV (0.6% of their mean size), and by at most 0.03."], "outcome": "The top is a saddle that was converged on DFT's forces, with a negative curvature along its mode. DFT relaxations from its two sides gave the structures before and after it. Those could stop at 0.05 eV/Å, so either may be a shelf and no true minimum.", "top_above_the_reactants_eV": {"rev-vdW-DF2": 0.44, "r²SCAN+rVV10": 0.39, "optB88-vdW": 0.35, "RPBE": 0.67, "range": "0.32 eV, 69% of their mean size (0.09 eV without RPBE)"}, "reaction_energy_eV": {"rev-vdW-DF2": -0.13, "r²SCAN+rVV10": 0.11, "optB88-vdW": -0.29, "RPBE": -0.65, "range": "0.76 eV, 258% of their mean size (0.40 eV without RPBE)", "signs": "differ"}, "rates": {"about": "By transition-state theory, at kT/h over the highest in free energy of the top and the two sides, with no tunnelling, diffusion or count of equivalent paths. Where two fragments meet, a constant is per site, and is to be multiplied by both coverages. The adsorbate's atoms vibrate harmonically on a rigid slab, with imaginary modes and those under 50 cm⁻¹ raised to that, which understates the entropy of what is loosely bound.", "°C": [200, 300, 400], "forward": {"rev-vdW-DF2_zero_point_change_to_the_top_eV": -0.01, "rev-vdW-DF2_prefactor_over_the_top_at_300_°C_per_s": "2.2e+12", "log10_rate_constant_per_s": {"rev-vdW-DF2": [7.8, 8.6, 9.2], "r²SCAN+rVV10": [8.3, 9.0, 9.5], "optB88-vdW": [8.7, 9.4, 9.8], "RPBE": [5.3, 6.5, 7.4], "range": [3.4, 2.9, 2.4], "range_without_RPBE": [0.9, 0.8, 0.6]}}, "backward": {"rev-vdW-DF2_zero_point_change_to_the_top_eV": 0.01, "rev-vdW-DF2_prefactor_over_the_top_at_300_°C_per_s": "1.4e+11", "log10_rate_constant_per_s": {"rev-vdW-DF2": [5.0, 6.1, 6.8], "r²SCAN+rVV10": [8.1, 8.6, 9.0], "optB88-vdW": [4.2, 5.4, 6.3], "RPBE": [-3.1, -0.6, 1.1], "range": [11.2, 9.2, 7.9], "range_without_RPBE": [3.9, 3.2, 2.7]}}}, "in_rev-vdW-DF2": {"apart": {"Al(CH3CH(CH2)CH3)3*": "Al to 4 Al and 1 Ru; C to 1 Al (×2); H to 1 Al", "RuCl4*": "Ru to 4 Al; Cl to 1 Al (×4)", "Al(CH3CH(CH2)CH3)3Cl*": "Cl to 1 Al", "RuCl3*": "Ru to 4 Al and 1 Ru; Cl to 1 Al (×3)"}, "along_the_path": {"before": {"eV_against_the_top_on_the_structures_mesh": -0.55, "parting_Ru41–Cl44_Å": 2.43, "forming_Al1–Cl44_Å": 5.13, "bonded": "Al to 4 Al and 1 Ru; C to 1 Al (×2); H to 1 Al; Ru to 4 Al; Cl to 1 Al (×4)"}, "top": {"eV_against_the_top_on_the_structures_mesh": 0.0, "parting_Ru41–Cl44_Å": 3.24, "forming_Al1–Cl44_Å": 4.12, "bonded": "Al to 4 Al and 1 Ru; C to 1 Al; Ru to 4 Al and 1 Ru; Cl to 1 Al (×3); Cl to 2 Al"}, "after": {"eV_against_the_top_on_the_structures_mesh": -1.2, "parting_Ru41–Cl44_Å": 4.61, "forming_Al1–Cl44_Å": 2.41, "bonded": "Al to 4 Al and 1 Ru; C to 1 Al (×2); H to 1 Al; Ru to 4 Al and 1 Ru; Cl to 1 Al (×4)"}}, "at_the_top": {"bonds_to_the_slab_Å": {"Al1–Al(s)": [2.61, 2.85, 2.86, 3.1], "Al1–Ru(s)": [2.69], "C2–Al(s)": [2.16], "Ru41–Al(s)": [2.59, 2.65, 2.73, 2.75], "Ru41–Ru(s)": [3.11], "Cl42–Al(s)": [2.36], "Cl43–Al(s)": [2.3], "Cl44–Al(s)": [2.37, 2.83], "Cl45–Al(s)": [2.32]}, "own_bonds_Å": {"Al1–C2": 2.38, "C2–C5": 1.55, "C5–C7": 1.52, "C5–C11": 1.53, "Al1–C15": 2.04, "C15–C18": 1.55, "C18–C20": 1.53, "C18–C24": 1.53, "Al1–C28": 2.04, "C28–C31": 1.54, "C31–C33": 1.53, "C31–C37": 1.53, "Ru41–Cl42": 2.56, "Ru41–Cl43": 2.39, "Ru41–Cl45": 2.41}, "bader_charge_e": -3.71, "bader_charges_e": {"Al1": 2.06, "C2": -0.76, "C5": 0.08, "C7": 0.02, "C11": 0.02, "C15": -0.68, "C18": 0.08, "C20": 0.02, "C24": 0.02, "C28": -0.68, "C31": 0.08, "C33": 0.02, "C37": 0.03, "Ru41": -0.33, "Cl42": -0.73, "Cl43": -0.72, "Cl44": -0.81, "Cl45": -0.72}, "work_function_eV": {"clean": 3.39, "with_it": 3.96}, "d_band_centre_of_the_bonded_atoms_when_clean_eV": -1.23, "moment_of_the_cell_μB": 0.89, "largest_move_of_a_slab_atom_Å": 0.42, "wavenumbers_cm-1": "75i 39 42 45 54 61 71 76 80 84 89 100 105 109 114 114 116 126 127 130 136 157 180 181 184 195 200 208 216 219 233 241 247 253 259 281 288 295 301 321 326 353 376 382 393 412 413 423 525 546 565 570 612 624 799 810 813 874 888 898 918 926 931 933 938 943 983 997 1013 1047 1051 1063 1139 1140 1144 1163 1166 1168 1174 1200 1220 1243 1261 1279 1299 1304 1317 1340 1344 1346 1350 1363 1366 1371 1376 1381 1408 1425 1427 1429 1432 1436 1442 1443 1444 1448 1449 1455 2640 2695 2701 2837 2867 2892 2914 2917 2920 2922 2922 2927 2930 2932 2933 2952 2982 2983 2988 2989 2993 2993 2998 2999 3002 3003 3029", "structure_Å": "Al1 0.00 0.00 1.86; C2 0.10 2.32 2.36; H3 -0.90 2.80 2.36; H4 0.02 1.65 3.24; C5 1.14 3.37 2.80; H6 1.49 3.95 1.90; C7 2.39 2.78 3.45; H8 2.13 2.27 4.39; H9 3.12 3.57 3.68; H10 2.88 2.05 2.78; C11 0.50 4.44 3.70; H12 -0.35 4.93 3.19; H13 1.23 5.21 3.98; H14 0.11 3.98 4.62; C15 -1.79 -0.30 2.79; H16 -1.76 -1.35 3.16; H17 -2.68 -0.36 2.11; C18 -2.24 0.63 3.94; H19 -2.15 1.68 3.61; C20 -3.71 0.42 4.31; H21 -4.37 0.58 3.44; H22 -4.02 1.13 5.10; H23 -3.89 -0.60 4.68; C24 -1.36 0.45 5.18; H25 -0.29 0.59 4.98; H26 -1.48 -0.58 5.58; H27 -1.65 1.15 5.98; C28 1.71 -0.57 2.81; H29 1.79 0.08 3.70; H30 2.64 -0.27 2.26; C31 1.90 -2.04 3.25; H32 1.55 -2.71 2.44; C33 3.37 -2.35 3.51; H34 3.53 -3.40 3.80; H35 3.99 -2.16 2.61; H36 3.77 -1.71 4.31; C37 1.07 -2.35 4.50; H38 1.19 -3.41 4.79; H39 0.00 -2.17 4.33; H40 1.39 -1.72 5.35; Ru41 -4.31 -4.57 1.83; Cl42 -6.76 -4.91 2.49; Cl43 -4.62 -2.27 2.38; Cl44 -1.17 -3.93 2.27; Cl45 -3.89 -6.88 2.40; Ru(s) 0.01 -0.25 -0.83; Al(s) -0.06 -2.53 0.07; Al(s) 0.05 2.04 0.22; Al(s) 2.24 -0.27 0.09; Al(s) -2.22 -0.28 0.10; Ru(s) -4.23 -4.50 -1.27; Al(s) -4.24 -2.42 0.12; Al(s) -6.32 -4.53 0.21; Al(s) -4.21 -6.60 0.12; Al(s) -2.14 -4.48 0.18"}}, "notes": ["Whatever has over nine atoms other than H is in a wider cell than the rest. Each energy is taken against its own cell's clean slab.", "Past the top further bonds part, to give Al(CH3CH(CH2)CH3)2Cl* + RuCl2* + CH3CH(CH2)CH3* + Cl*, so the path doesn't end at the equation's products, and any backward rate follows only from detailed balance."], "doubts": ["Some of these results are doubtful; see the notes after them."], "notes_on_the_results": {"doubts": ["RuCl3* is 0.34 eV higher in rev-vdW-DF2 in the lowest pose found with no bond past the usual limit.", "The minimum just before the top, with the reactants side by side, lies 0.11 eV below them apart, so the barrier from there is that much higher."]}, "run_times": ["a search for a fragment's poses with the learned potential PET-MAD (166 atoms): 1,411 s on 16 vCPUs (AMD EPYC).", "a search for a step's saddles with the learned potential PET-MAD, 2 runs (171 atoms): 4,824 to 9,062 s each on 16 vCPUs (Intel Xeon).", "rev-vdW-DF2 search for a saddle and its ends in our DFT code, with the learned potential PET-MAD choosing the steps, 2 runs (171 atoms): 10,676 to 37,706 s each on 16 vCPUs (Intel Xeon).", "rev-vdW-DF2 relaxation of a slab in our DFT code (126 atoms): 84 s on 16 vCPUs (AMD EPYC).", "rev-vdW-DF2 single point on a slab in our DFT code, with a search for lower electronic states, 2 runs (126 atoms): 59 to 556 s each on 16 vCPUs (AMD EPYC).", "r²SCAN+rVV10 single point on a slab in our DFT code, with a search for lower electronic states (126 atoms): 273 s on 16 vCPUs (AMD EPYC).", "optB88-vdW single point on a slab in our DFT code, with a search for lower electronic states (126 atoms): 100 s on 16 vCPUs (AMD EPYC).", "RPBE single point on a slab in our DFT code, with a search for lower electronic states (126 atoms): 68 s on 16 vCPUs (AMD EPYC).", "searches for saddles and their ends with a learned potential, and not DFT (171 atoms): 39 s on one shared H100.", "rev-vdW-DF2 relaxation of a held top in our DFT code, with the learned potential PET-MAD choosing the steps (171 atoms): 680 s on 16 vCPUs (Intel Xeon).", "rev-vdW-DF2 single point on a slab in our DFT code, with a search for lower electronic states (171 atoms): 294 s on 32 vCPUs (AMD EPYC).", "r²SCAN+rVV10 single point on a slab in our DFT code, with a search for lower electronic states (171 atoms): 364 s on 32 vCPUs (AMD EPYC).", "optB88-vdW single point on a slab in our DFT code, with a search for lower electronic states (171 atoms): 357 s on 32 vCPUs (Intel Xeon).", "RPBE single point on a slab in our DFT code, with a search for lower electronic states (171 atoms): 161 s on 32 vCPUs (AMD EPYC).", "rev-vdW-DF2 force constants of an adsorbate by finite differences in our DFT code, 8 runs (171 atoms): 1,789 to 3,080 s each on 16 vCPUs (AMD EPYC, Intel Xeon)."]}